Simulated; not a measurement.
{"material": "amorphous Y₀.₈Ta₀.₂O₁.₇ on 4H-SiC", "family": "amorphous insulators on GaN and silicon carbide", "design": {"channel": "4H-SiC", "host": "Y", "guest": "Ta", "share": 0.2, "nitrogen": 0}, "what": "one cell of amorphous Y₀.₈Ta₀.₂O₁.₇", "formula": "Ta7Y29O61", "method": "Quenched from the melt with the learned potential PET-MAD, which also gave the vibrations, and relaxed with its cell in r²SCAN (our DFT code). The gap with vibrations is from one snapshot, so its difference from the gap at rest is noisy. A gap is at Γ. It passes over one filled level for every 20 anions, and up to as many empty ones that are spread over fewer than ten atoms. The optical permittivity is from r²SCAN in VASP.", "check_against_measurements": {"summary": "Barriers for holes were compared with 18 photoemission values from three groups, mostly of simple oxides on GaN. A change of insulator within one group's values was 0.63 eV off, against 1.03 eV for predicting no change, but among the metal oxides alone it was hardly better than predicting no change. Barriers for electrons failed the same check (1.6 eV off, no better than no change), and oxynitrides, the interface's own dipole and the other properties are unchecked.", "properties": {"barrier for holes": {"bar": "missed, with an error in a change of 0.63 eV, where 0.5 was allowed and predicting no change gives 1.03", "least_change_taken_as_resolved": "0.65 eV"}}, "failed": {"barrier for electrons": "an error in a change of 1.63 eV, against a bar of 0.50 and 1.60 for predicting no change"}}, "known_limit": "Against 12 measured cases on GaN and SiC, ten of this method's conduction edges were within about 0.8 eV, as often high as low. MgO's was about 3 eV too low, and that of an oxide of Al and Ti 1.5 eV too high. So a change in the barrier for electrons between insulators was no better than predicting none.", "caveats": ["By our own rule, a cell is partly crystallised if its cations' strongest Bragg peak is over half a perfect crystal's. Glassy ones have 0.15 to 0.4 of it, and some lie between.", "The hybrid's gaps of these glasses can miss those of real films by about 2 eV either way. Silica's is 9.9 eV against a measured 8.9 (Afanas'ev and Stesmans, 2000), and MgO's barriers on GaN are 2.3 eV for holes and 0.1 for electrons, against a measured 1.2 and 2.8 (Supardan and colleagues, 2019)."], "quench_ps": 13.8, "partly_crystallised": false, "density_g_cm3": 5.604, "optical_permittivity_zz": 3.787, "gap_ev": {"r2scan": 4.216, "hse06": 5.26, "dielectric_dependent_pbe0": 6.146, "dielectric_dependent_pbe0_with_vibrations": 6.242}, "cations": {"Ta": {"anions_around": 5.571, "median_bond_angstrom": 1.974}, "Y": {"anions_around": 6.379, "median_bond_angstrom": 2.285}}, "largest_force_left_ev_angstrom": 0.043, "structure_from_learned_potential": {"lattice_angstrom": [[11.279, 0.0, 0.0], [0.0, 11.279, 0.0], [0.0, 0.0, 11.279]], "sites_fractional": [["Y", 0.2694, 0.2846, 0.691], ["O", 0.0377, 0.696, 0.334], ["Y", 0.0106, 0.3328, 0.8462], ["O", 0.3764, 0.5598, 0.6028], ["O", 0.2714, 0.3687, 0.3221], ["O", 0.9992, 0.2506, 0.2293], ["Y", 0.8154, 0.379, 0.6233], ["Ta", 0.3328, 0.7311, 0.9982], ["Y", 0.9245, 0.1252, 0.0956], ["Y", 0.4673, 0.192, 0.9128], ["Y", 0.3265, 0.4575, 0.9399], ["Y", 0.3591, 0.2319, 0.213], ["Y", 0.8358, 0.0775, 0.5051], ["O", 0.1491, 0.9286, 0.8465], ["O", 0.9882, 0.9523, 0.5671], ["O", 0.5044, 0.0427, 0.5696], ["Y", 0.6121, 0.8724, 0.5313], ["O", 0.3927, 0.8639, 0.9357], ["Ta", 0.0285, 0.827, 0.4485], ["O", 0.9791, 0.4775, 0.6614], ["O", 0.6449, 0.6713, 0.5253], ["O", 0.4006, 0.3176, 0.5412], ["O", 0.2192, 0.1163, 0.3023], ["O", 0.2108, 0.1484, 0.546], ["Y", 0.3402, 0.0266, 0.4485], ["O", 0.8242, 0.4141, 0.8342], ["Y", 0.117, 0.5958, 0.7412], ["Y", 0.015, 0.8418, 0.9575], ["O", 0.4396, 0.3665, 0.0863], ["Y", 0.1354, 0.0164, 0.6763], ["O", 0.453, 0.6062, 0.9731], ["O", 0.3588, 0.9151, 0.2264], ["O", 0.6303, 0.438, 0.5661], ["O", 0.8746, 0.2029, 0.9259], ["O", 0.3447, 0.1314, 0.0505], ["Y", 0.7983, 0.8317, 0.2257], ["O", 0.1879, 0.7715, 0.0946], ["O", 0.6107, 0.6778, 0.2925], ["O", 0.9347, 0.4359, 0.037], ["O", 0.6927, 0.4618, 0.2694], ["Y", 0.5413, 0.519, 0.15], ["O", 0.3916, 0.6796, 0.1711], ["O", 0.7188, 0.2021, 0.3896], ["O", 0.3274, 0.116, 0.7929], ["Ta", 0.7571, 0.334, 0.9789], ["O", 0.7224, 0.6716, 0.7808], ["O", 0.8212, 0.4887, 0.4514], ["Ta", 0.0603, 0.387, 0.1323], ["O", 0.2905, 0.9214, 0.616], ["O", 0.1217, 0.7012, 0.5768], ["Y", 0.4278, 0.9464, 0.7562], ["O", 0.9756, 0.6878, 0.8345], ["O", 0.5696, 0.0388, 0.8453], ["O", 0.1791, 0.4163, 0.5309], ["O", 0.7982, 0.0025, 0.1491], ["O", 0.1893, 0.4873, 0.0929], ["O", 0.6482, 0.253, 0.8961], ["Y", 0.8549, 0.7968, 0.7038], ["O", 0.4113, 0.3475, 0.8133], ["O", 0.4914, 0.4813, 0.3742], ["O", 0.2464, 0.6512, 0.8816], ["O", 0.1773, 0.4234, 0.8129], ["Y", 0.1679, 0.9453, 0.2247], ["O", 0.7615, 0.2538, 0.1346], ["Y", 0.6513, 0.0803, 0.252], ["Y", 0.1231, 0.257, 0.4111], ["Y", 0.5662, 0.221, 0.5192], ["O", 0.7441, 0.1952, 0.6405], ["Ta", 0.4776, 0.8037, 0.2576], ["Y", 0.5591, 0.6054, 0.6919], ["O", 0.749, 0.9495, 0.6423], ["Y", 0.1923, 0.0937, 0.9403], ["O", 0.4512, 0.8354, 0.4211], ["Y", 0.7481, 0.0733, 0.8042], ["O", 0.0688, 0.0023, 0.0694], ["Ta", 0.336, 0.458, 0.463], ["O", 0.8804, 0.9295, 0.8484], ["O", 0.107, 0.2649, 0.021], ["Y", 0.0083, 0.5521, 0.4755], ["O", 0.5975, 0.8909, 0.1883], ["O", 0.9014, 0.7332, 0.5172], ["O", 0.0994, 0.1846, 0.7742], ["O", 0.281, 0.6105, 0.3952], ["O", 0.4857, 0.7794, 0.6678], ["O", 0.9359, 0.2611, 0.4815], ["Y", 0.8348, 0.3369, 0.3149], ["O", 0.0384, 0.4643, 0.2861], ["O", 0.193, 0.8708, 0.4107], ["O", 0.7207, 0.9571, 0.3885], ["Y", 0.3157, 0.7427, 0.542], ["Y", 0.1846, 0.6244, 0.2346], ["Ta", 0.6496, 0.5391, 0.4178], ["O", 0.8676, 0.7415, 0.0696], ["O", 0.4813, 0.1471, 0.3379], ["O", 0.6872, 0.4839, 0.0201], ["O", 0.9708, 0.9211, 0.3205], ["Y", 0.8203, 0.6077, 0.9341]]}, "structure_after_r2scan": {"lattice_angstrom": [[11.577, 0.091, -0.022], [0.091, 10.997, 0.193], [-0.022, 0.193, 11.226]], "sites_fractional": [["Y", 0.266, 0.2849, 0.693], ["O", 0.0704, 0.6844, 0.3488], ["Y", 0.0072, 0.33, 0.8389], ["O", 0.3829, 0.5553, 0.6067], ["O", 0.2747, 0.392, 0.3175], ["O", 0.9955, 0.2401, 0.2282], ["Y", 0.8134, 0.3791, 0.6255], ["Ta", 0.3269, 0.7342, 0.9999], ["Y", 0.9235, 0.1188, 0.0917], ["Y", 0.464, 0.1878, 0.9146], ["Y", 0.3273, 0.4583, 0.9382], ["Y", 0.3589, 0.2443, 0.2127], ["Y", 0.8345, 0.0777, 0.5064], ["O", 0.1378, 0.9216, 0.8458], ["O", 0.9844, 0.947, 0.5686], ["O", 0.5072, 0.0485, 0.5728], ["Y", 0.6103, 0.8761, 0.5299], ["O", 0.3721, 0.8788, 0.9379], ["Ta", 0.0351, 0.8216, 0.4509], ["O", 0.9831, 0.4682, 0.6661], ["O", 0.6446, 0.6724, 0.5235], ["O", 0.3961, 0.3076, 0.5403], ["O", 0.2225, 0.1267, 0.3019], ["O", 0.2059, 0.1543, 0.5464], ["Y", 0.3418, 0.0417, 0.456], ["O", 0.8191, 0.4151, 0.8292], ["Y", 0.1153, 0.5971, 0.7471], ["Y", 0.0121, 0.8344, 0.9631], ["O", 0.4465, 0.3733, 0.0868], ["Y", 0.134, 0.0105, 0.6719], ["O", 0.4496, 0.6124, 0.9639], ["O", 0.3493, 0.9114, 0.2124], ["O", 0.6332, 0.4354, 0.5724], ["O", 0.8673, 0.1986, 0.9197], ["O", 0.3328, 0.151, 0.0486], ["Y", 0.7907, 0.8309, 0.2289], ["O", 0.1876, 0.7562, 0.1004], ["O", 0.6049, 0.6803, 0.2937], ["O", 0.9311, 0.4392, 0.033], ["O", 0.6957, 0.4705, 0.2649], ["Y", 0.5459, 0.5257, 0.1415], ["O", 0.3993, 0.678, 0.1659], ["O", 0.7207, 0.2084, 0.3888], ["O", 0.3276, 0.114, 0.7954], ["Ta", 0.7533, 0.3316, 0.9721], ["O", 0.7247, 0.6734, 0.7767], ["O", 0.8182, 0.4908, 0.4502], ["Ta", 0.054, 0.3784, 0.1252], ["O", 0.2965, 0.9271, 0.6207], ["O", 0.1311, 0.7061, 0.5837], ["Y", 0.4333, 0.9466, 0.7561], ["O", 0.9731, 0.6821, 0.8381], ["O", 0.5693, 0.0332, 0.8504], ["O", 0.1851, 0.4274, 0.5258], ["O", 0.7909, 0.0021, 0.1449], ["O", 0.1889, 0.4667, 0.0901], ["O", 0.6409, 0.2518, 0.8994], ["Y", 0.859, 0.7963, 0.701], ["O", 0.4083, 0.3482, 0.8119], ["O", 0.5012, 0.4657, 0.3815], ["O", 0.2425, 0.6522, 0.884], ["O", 0.1757, 0.4185, 0.8182], ["Y", 0.1679, 0.9477, 0.2305], ["O", 0.7649, 0.2552, 0.1331], ["Y", 0.6531, 0.0912, 0.2489], ["Y", 0.1221, 0.2653, 0.4067], ["Y", 0.5689, 0.2304, 0.5154], ["O", 0.746, 0.1943, 0.6409], ["Ta", 0.4715, 0.809, 0.2582], ["Y", 0.5661, 0.6014, 0.695], ["O", 0.7467, 0.9475, 0.6411], ["Y", 0.1918, 0.0861, 0.9381], ["O", 0.4488, 0.8501, 0.4199], ["Y", 0.7437, 0.0674, 0.8071], ["O", 0.0679, 0.9946, 0.0707], ["Ta", 0.3449, 0.4624, 0.4668], ["O", 0.8762, 0.9233, 0.8512], ["O", 0.0875, 0.2519, 0.0161], ["Y", 0.0071, 0.5424, 0.479], ["O", 0.5877, 0.9022, 0.1934], ["O", 0.9126, 0.7218, 0.5185], ["O", 0.1009, 0.1798, 0.7724], ["O", 0.3133, 0.6254, 0.3911], ["O", 0.4873, 0.7778, 0.667], ["O", 0.9386, 0.2647, 0.4789], ["Y", 0.838, 0.3421, 0.3102], ["O", 0.0365, 0.4534, 0.2839], ["O", 0.1901, 0.8884, 0.4217], ["O", 0.7237, 0.9592, 0.3881], ["Y", 0.3203, 0.7469, 0.5464], ["Y", 0.2007, 0.5981, 0.2417], ["Ta", 0.6496, 0.5394, 0.4157], ["O", 0.8632, 0.7392, 0.0758], ["O", 0.4843, 0.1536, 0.3342], ["O", 0.6852, 0.4858, 0.0124], ["O", 0.9707, 0.9067, 0.3155], ["Y", 0.8186, 0.6108, 0.937]]}, "run_times": ["r²SCAN and HSE06 on the channel's crystal in our DFT code (8 atoms): 8 s on 16 vCPUs (Intel Xeon).", "melt, quench and vibrations of the glass with PET-MAD, 6 runs (97 atoms): 1,615 to 3,636 s each on 4 vCPUs (AMD EPYC).", "r²SCAN relaxation of the glass in our DFT code, 6 runs (97 atoms): 122 to 611 s each on 16 vCPUs (AMD EPYC, Intel Xeon).", "levels of the glass in our DFT code, once with HSE06 and twice with dielectric-dependent PBE0, 6 runs (97 atoms): 213 to 469 s each on 16 vCPUs (AMD EPYC, Intel Xeon).", "melt and quench of the insulator on the channel with PET-MAD, 10 runs (272 atoms): 866 to 3,555 s each on 16 vCPUs (AMD EPYC).", "r²SCAN relaxation of the stack in our DFT code, 10 runs (368 atoms): 270 to 540 s each on 16 vCPUs (Intel Xeon)."]}